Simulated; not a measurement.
{"formula": "Sr8AuGa2", "space_group": "Cm", "property": "plasma frequency and Fermi velocity", "method": {"name": "r²SCAN", "program": "The DFT code and BoltzTraP2 26.3.1", "known_error": "In our tests on 28 metals, its plasma frequencies missed the measured ones by 13% in the median and were mostly too high, most of all in the magnets Fe and FeSn, at 1.7 and 2.6 times the measured."}, "notes": ["BoltzTraP2 interpolated the bands from 979 irreducible k-points. The sums over the Fermi surface are at 300 K, without spin–orbit coupling. The plasma frequency is Drude's, unscreened. All electrons are taken to have one mean free path λ, which isn't calculated. Correlations that make electrons heavier are left out.", "These are the figures of the magnetic order that is given, and can change much with that order.", "The remaining notes are on the crystal's structure and ground state.", "r²SCAN can give a metal moments that are too large, or that the real one lacks, and can choose the wrong order."], "values": {"plasma_frequency_eV": 1.35, "rms_fermi_velocity_1e5_m_per_s": 2.26, "resistivity_times_mean_free_path_1e-16_ohm_m2": 67.3, "lowest_plasma_frequency_eV": 1.24, "highest_plasma_frequency_eV": 1.44, "resistivity_times_mean_free_path_along_best_axis_1e-16_ohm_m2": 58.4, "resistivity_times_mean_free_path_along_worst_axis_1e-16_ohm_m2": 80.3, "spin_polarisation_of_current_percent": 45}, "structure": {"cell": {"a": 9.851, "b": 14.139, "c": 7.039, "beta": 109.53}, "sites": [["Sr", "2a", 0, 0, 0], ["Sr", "2a", 0.2774, 0, 0.5873], ["Sr", "4b", 0.1317, 0.3048, 0.7703], ["Sr", "4b", 0.3466, 0.3678, 0.3863], ["Sr", "4b", 0.4281, 0.1368, 0.1617], ["Au", "2a", 0.6453, 0, 0.0144], ["Ga", "4b", 0.1465, 0.1849, 0.3041]], "relaxed_in": "r²SCAN", "starting_structure": "a calculated one from the Alexandria database"}, "ground_state": {"method": "r²SCAN", "program": "dft", "energy_above_hull_meV_per_atom": 90, "magnetic_order": "ferromagnetic"}, "notes_on_the_results": {"notes": ["The plasma frequency is 1.44 eV at 16° from [101], 1.38 along b and 1.24 at 4° from [10−1], with a root mean square of 1.35.", "The resistivity times λ is 58.4 × 10⁻¹⁶ Ω m² at 14° from [101], 66.6 along b and 80.3 at 6° from [10−1], with a harmonic mean of 67.3.", "The mean plasma frequency is 1.15 eV for the majority spin and 0.71 eV for the minority spin, which add in squares. In these sums the two spins have 0.42 and 0.15 states per eV and atom, with root-mean-square velocities of 2.24 and 2.32 × 10⁵ m/s. With one relaxation time, the current's spin polarisation is 45%, in favour of the majority spin."]}, "run_times": {"this_property": ["r²SCAN single point with band energies, 7 runs (11 atoms, 200 k-points, spin-polarised): from 3.6 min (bands at 320 k-points) to 6.7 min (bands at 979 k-points) on 16 vCPUs (Intel Xeon), summing to 32 min.", "BoltzTraP2, band interpolation and Boltzmann transport, 4 runs (11 atoms, 13 bands): from 3 s (53 irreducible k-points) to 8 s (979 irreducible k-points) on 4 vCPUs (AMD EPYC), summing to 18 s.", "Together these used 8.7 vCPU-hours."]}}